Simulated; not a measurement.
{"formula": "YPt3", "space_group": "Pm-3m", "property": "orbital make-up of the electronic states", "method": {"name": "r²SCAN, with Löwdin's projections of the states", "program": "our DFT code", "known_error": "In our tests on 61 crystals, our DFT code and VASP agreed within 0.05 eV on a centre and 1 point on a share nine times in ten, but another choice of orbitals often changes a share by 10 to 60% of itself, and typically moves a centre by 0.1 eV, or by 0.3 for an early metal's d and 0.7 for a metal's p."}, "notes": ["Our DFT code projects the states on free atoms' orbitals, made orthogonal by Löwdin's method, and our own script averages over energy, so counts and shares are approximate.", "A shell's centre is the mean energy of the middle 80% of its filled states, over all its element's atoms, and its marks are the means around their 10% and 90% points. Its count includes its share of the bonds, so a formally empty shell has one too.", "Energies are from the Fermi level, and states are counted down to −12 eV, or −17 for Y 4d. A shell may have gaps between its marks, so its centre is a mean and needn't be a level. Weight in a distant band can pull a mark far out, and the centre too.", "Densities of states are of both spins, and are converged to about 5%, except beside narrow peaks and in dips. Those at the Fermi level are averaged over about 0.1 eV, so beside a steep edge they take in its tail.", "The rest of the states lies in shells that aren't named, such as most elements' outer s, or in no orbital, as between the atoms. Most metals' empty p shells aren't projected on, so their neighbours' counts and shares take in part of that weight.", "The d shell of Y is wide enough to take in part of the neighbours' states, so its weight in the filled states and at the Fermi level can be too high.", "These states are calculated without spin–orbit coupling, which would split Pt 5d."], "structure": {"cell": {"a": 4.096}, "sites": [["Y", "1a", 0, 0, 0], ["Pt", "3c", 0, 0.5, 0.5]], "relaxed_in": "r²SCAN", "starting_structure": "a measured one from the Crystallography Open Database"}, "values": {"filled_shells": {"Y 4d": {"electrons_per_atom": 2.2, "centre_eV": -3.35, "lower_mark_eV": -5.5, "upper_mark_eV": -0.6}, "Pt 5d": {"electrons_per_atom": 9.0, "centre_eV": -3.01, "lower_mark_eV": -5.0, "upper_mark_eV": -1.0}}, "states_at_the_fermi_level_per_eV_per_atom": 0.72, "mean_states_per_eV_per_atom_in_ranges_from_the_fermi_level": {"−1.5 to 0 eV": 0.85, "−0.3 to 0 eV": 0.91, "0 to 0.3 eV": 0.52, "0 to 1.5 eV": 0.16}, "shares_at_the_fermi_level_percent": {"Pt 5d": 77, "Y 4d": 9, "the rest": 13}, "states_at_the_fermi_level_per_eV_per_atom_of_its_element": {"Y 4d": 0.27, "Pt 5d": 0.74}}, "ground_state": {"method": "r²SCAN", "program": "our DFT code", "energy_above_hull_meV_per_atom": 0, "magnetic_order": "none"}, "notes_on_the_results": {"notes": ["Within 1.5 eV of the Fermi level the density of states, per eV and atom and averaged over about 0.1 eV, is highest (1.05) at the lower end of that range. Within 1.5 eV of the Fermi level it is lowest (0.022) at +1.40 eV."]}, "run_times": {"this_property": ["Our DFT code, r²SCAN single point with density of states (4 atoms, 9×9×9 k-mesh, 16×16×16 k-mesh for the density of states): 9 s on 4 vCPUs (Intel Xeon)."]}}